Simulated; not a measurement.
{"formula": "Fe4GeO8", "space_group": "C2/m", "property": "band gap and magnetic moments under pressure", "method": {"name": "r²SCAN+U (U = 2.5 eV on Fe), from cells of slightly less and more volume with the shape and atoms relaxed, at 0 K", "program": "dft", "known_error": "In our tests of r²SCAN on nine mostly stiff crystals without moments, the gap's dE/d ln V was on average 1.0 eV from the measured one and its dE/dP 7 meV per GPa, though a soft crystal's error per GPa can be many times that, and those tests say nothing of a magnet's slopes."}, "notes": ["The remaining notes are on the crystal's structure and ground state.", "A non-collinear magnetic order, of which none was calculated, may be lower.", "In our tests on oxides, the gap in r²SCAN with a U missed measured ones by 0.5 eV on average, and was about as often too wide as too narrow.", "r²SCAN+U can choose the wrong magnetic order, or give one to a crystal that really has none."], "caution": "Some of these results are doubtful; see the notes after them.", "structure": {"cell": {"a": 12.534, "b": 3.031, "c": 9.564, "beta": 125.32}, "sites": [["Fe", "4i", 0.2441, 0, 0.6411], ["Fe", "4i", 0.463, 0, 0.2842], ["Ge", "2a", 0, 0, 0], ["O", "4i", 0.1096, 0, 0.6922], ["O", "4i", 0.1587, 0, 0.2109], ["O", "4i", 0.354, 0, 0.5402], ["O", "4i", 0.4445, 0, 0.0735]], "relaxed_in": "r²SCAN+U (U = 2.5 eV on Fe)", "starting_structure": "a calculated one from the Open Quantum Materials Database"}, "values": {"gap_slope_with_pressure_meV_per_GPa": 1.2, "gap_slope_with_log_volume_eV": -0.19, "least_direct_gap_slope_with_log_volume_eV": -0.24, "log_moment_slope_with_log_volume": 0.07, "hydrostatic_bulk_modulus_GPa": 157}, "ground_state": {"method": "r²SCAN+U", "program": "dft", "energy_above_hull_meV_per_atom": 58, "band_gap_eV": 2.56, "magnetic_order": "antiferromagnetic"}, "notes_on_the_results": {"notes": ["With 2% less and more volume (steps of 0.02 in ln V), and the shape and atoms relaxed, in the same magnetic order, the pressure changes by +3.20 and −3.09 GPa, which is a bulk modulus of 157 GPa. Each 1% of volume changes a by 0.56%, b by 0.19% and c by 0.19%, and the angles too.", "The r²SCAN+U gap changes by +1 meV when squeezed and by −6 meV when stretched, so dE/d ln V is −0.19 eV and dE/dP is 1.2 meV per GPa. The two sides differ, so that slope is rough.", "The least direct gap changes by +2 meV when squeezed and by −8 meV when stretched, so its dE/d ln V is −0.24 eV and its dE/dP is 1.5 meV per GPa. The two sides differ, so that slope is rough.", "The integral of the spin density's size, which is 1.37 μB per atom, changes by −0.15% when squeezed and by +0.15% when stretched, so d ln m/d ln V is 0.07.", "A slope of under 1 eV in the volume is within the method's error, so even its sign is unsure.", "The remaining notes are on the crystal's structure and ground state.", "In its magnetic order, a distortion strains the crystal by up to 0.3% and shifts atoms by up to 0.03 Å, which is averaged out in the structure that is given."]}, "run_times": {"this_property": ["r²SCAN+U relaxation in a fixed cell, 11 runs (26 atoms, 120 k-points, spin-polarised): from 37 s (2 steps) to 67 s (4 steps) on 16 vCPUs (AMD EPYC), summing to 10 min.", "r²SCAN+U single point with band energies, 3 runs (26 atoms, 120 k-points, spin-polarised): from 43 s (bands at 98 k-points) to 55 s (bands at 77 k-points) on 16 vCPUs (AMD EPYC), summing to 2.4 min.", "Together these used 3.4 vCPU-hours."]}}